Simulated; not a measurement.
{"formula": "NbFeSb", "space_group": "F-43m", "property": "the elastic constants, and the bulk, shear and Young's moduli", "method": {"name": "small strains, starting from the crystal as relaxed in PBE", "program": "our DFT code", "run_in": "PBE", "as_run": ["Our DFT code strained the relaxed crystal, in PBE."], "in_general": "The cell is strained slightly along each independent direction, its atoms are relaxed, and the elastic constants are read from the stresses, in the ground state's own method and magnetic order. The moduli are Hill's means for a dense polycrystal at 0 K. They say how a perfect crystal gives at first, and nothing of when it yields or breaks. Our DFT code, VASP or ABINIT gives the forces and stresses, and our own scripts fit the constants to them. Outside our DFT code they also relax the atoms, and they correct VASP's stress for its cutoff."}, "notes": ["Our DFT code strained the relaxed crystal, in PBE."], "values": {"bulk_modulus_in_GPa": 167, "shear_modulus_in_GPa": 81, "Young's_modulus_in_GPa": 208}, "structure": {"cell": {"a": 5.958}, "sites": [["Nb", "4a", 0, 0, 0], ["Fe", "4c", 0.25, 0.25, 0.25], ["Sb", "4b", 0.5, 0.5, 0.5]], "relaxed_in": "PBE", "starting_structure": "a calculated one from the Materials Project"}, "notes_on_the_results": {"notes": ["Elastic constants in GPa (atoms relaxed under strains of about 1%): C₁₁ = 311, C₁₂ = 94.2, C₄₄ = 65.8.", "A polycrystal, by Hill's mean: bulk modulus 167 GPa, shear modulus 80.5 GPa, Young's modulus 208 GPa, Poisson's ratio 0.29."]}, "run_times": {"this_calculation": ["Our DFT code, PBE relaxation in a fixed cell for the elastic constants, 2 runs (3 atoms, 1,024 k-points, 3 steps): 11 to 16 s each on 4 vCPUs."]}}